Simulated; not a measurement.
{"formula": "LaHf2F11", "space_group": "Ibam", "property": "band gap under pressure", "method": {"name": "r²SCAN, from cells of slightly less and more volume with the shape and atoms relaxed, at 0 K", "program": "dft", "known_error": "In our tests of r²SCAN on nine mostly stiff crystals without moments, the gap's dE/d ln V was on average 1.0 eV from the measured one and its dE/dP 7 meV per GPa, though a soft crystal's error per GPa can be many times that."}, "notes": ["The slopes leave out spin–orbit coupling, which can change them.", "The remaining notes are on the crystal's structure and ground state.", "The gap of a halide in r²SCAN is typically 25 to 35% too narrow, by our tests."], "caution": "Some of these results are doubtful; see the notes after them.", "values": {"gap_slope_with_pressure_meV_per_GPa": null, "gap_slope_with_log_volume_eV": null, "least_direct_gap_slope_with_log_volume_eV": null, "hydrostatic_bulk_modulus_GPa": 83.8}, "structure": {"cell": {"a": 7.76, "b": 10.089, "c": 11.146}, "sites": [["La", "4a", 0, 0, 0.25], ["Hf", "8j", 0.1314, 0.3196, 0], ["F", "4d", 0.5, 0, 0], ["F", "8j", 0.1314, 0.7196, 0], ["F", "16k", 0.1022, 0.1879, 0.1351], ["F", "16k", 0.238, 0.0768, 0.3732]], "relaxed_in": "r²SCAN", "starting_structure": "a calculated one from the Materials Project"}, "ground_state": {"method": "r²SCAN", "program": "dft", "energy_above_hull_meV_per_atom": 8, "band_gap_eV": 7.27, "band_gap_with_spin_orbit_eV": 7.2, "magnetic_order": "none"}, "notes_on_the_results": {"notes": ["With 2% less and more volume (steps of 0.02 in ln V), and the shape and atoms relaxed, the pressure changes by +1.72 and −1.63 GPa, which is a bulk modulus of 83.8 GPa. Each 1% of volume changes a by 0.20%, b by 0.17% and c by 0.63%.", "The r²SCAN gap changes by +133 meV when squeezed and by −196 meV when stretched. Those make no single slope. The squeezed side alone gives a dE/d ln V of −6.64 eV and the stretched side −9.78, and neither counts as a result.", "The least direct gap changes by +165 meV when squeezed and by −202 meV when stretched. Those make no single slope. The squeezed side alone gives a dE/d ln V of −8.27 eV and the stretched side −10.12, and neither counts as a result."]}, "run_times": {"this_property": ["r²SCAN relaxation in a fixed cell, 6 runs (28 atoms, 96 k-points): from 34 s to 91 s (both of those: 5 steps) on 16 vCPUs (Intel Xeon), summing to 4.7 min.", "r²SCAN single point with band energies, 3 runs (28 atoms, 3×3×3 k-mesh): from 27 s (bands at 41 k-points) to 49 s (bands at 42 k-points) on 16 vCPUs (Intel Xeon), summing to 1.8 min.", "Together these used 1.7 vCPU-hours."]}}